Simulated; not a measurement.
{"formula": "La3Tl2Sn5", "space_group": "Cmmm", "property": "electric field gradients and quadrupole couplings", "method": {"name": "r²SCAN", "program": "dft", "known_error": "In our tests on 74 crystals, 83 quadrupole couplings of various elements lay typically 10% from the measured ones, and within 25% four times in five, though small ones can be far off."}, "notes": ["The gradients are for atoms at rest. Vzz is the tensor's principal value of largest size. A coupling is the size of eQVzz/h, for the isotope's tabulated quadrupole moment Q (Stone, IAEA, INDC(NDS)-0833, 2021). A site's number counts its element's sites in the structure's order.", "Spin–orbit coupling is left out, which can move the gradients at and beside Tl and Sn. In our tests it moved some heavy elements' by next to nothing, and Bi's in Bi₂Se₃ by over half.", "We haven't compared a gradient at Tl with measurement, so the known error doesn't cover it."], "caution": "Some of these results are doubtful; see the notes after them.", "values": {"sites": {"La1": {"Vzz_1e21_V_per_m2": -3.95, "asymmetry": 0.33, "Vzz_axis": "along a", "isotope": "139La", "quadrupole_coupling_size_MHz": 19.7, "highest_NQR_line_MHz": 4.17}, "La2": {"Vzz_1e21_V_per_m2": -3.79, "asymmetry": 0.35, "Vzz_axis": "along a", "isotope": "139La", "quadrupole_coupling_size_MHz": 18.9, "highest_NQR_line_MHz": 4.0}, "Tl": {"Vzz_1e21_V_per_m2": 20.7, "asymmetry": 0.41}, "Sn1": {"Vzz_1e21_V_per_m2": 18.4, "asymmetry": 0.73}, "Sn2": {"Vzz_1e21_V_per_m2": 23.9, "asymmetry": 0.05}, "Sn3": {"Vzz_1e21_V_per_m2": -18.7, "asymmetry": 0.58}}}, "structure": {"cell": {"a": 4.576, "b": 26.421, "c": 4.825}, "sites": [["La", "2a", 0, 0, 0], ["La", "4i", 0, 0.1848, 0], ["Tl", "4j", 0, 0.0966, 0.5], ["Sn", "2c", 0.5, 0, 0.5], ["Sn", "4i", 0, 0.4079, 0], ["Sn", "4j", 0, 0.2873, 0.5]], "relaxed_in": "r²SCAN", "starting_structure": "a guess, made by putting other elements into another crystal's structure, and relaxing or resizing it with learned potentials"}, "ground_state": {"method": "r²SCAN", "program": "dft", "energy_above_hull_meV_per_atom": 14, "magnetic_order": "none"}, "notes_on_the_results": {"notes": ["At Tl, Sn1, Sn2 and Sn3, a coarser mesh of k-points may change the gradient by up to a quarter, or by 0.04 × 10²¹ V/m² where it is small."]}, "run_times": {"this_property": ["r²SCAN single point with electric field gradients, 2 runs (10 atoms): 28 s (630 k-points) and 53 s (1,440 k-points) on 16 vCPUs (Intel Xeon)."]}}